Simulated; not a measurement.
{"formula": "Ca4Al6O12Te", "space_group": "I-43m", "property": "dielectric response", "method": {"name": "r²SCAN perturbation theory, at 0 K", "program": "dft", "known_error": "In our tests against measurements, in r²SCAN, electronic permittivities of main-group and closed-shell compounds were typically 4% too high (65 crystals), and static ones under 20 were 4% off (85, mostly measured at room temperature)."}, "notes": ["The indices and the reflectance, at normal incidence, hold well below the gap and above the vibrations, and the polarisability is by Clausius and Mossotti's relation.", "Tensors have x along a and y in the plane of a and b, and a Born tensor is that of the atom at its site's listed position, with a row for each direction of the field.", "The listed frequencies are harmonic, at Γ and transverse, with each degenerate set given once. Stability away from Γ wasn't calculated.", "The static permittivity is for a cell that keeps its shape, so it leaves out any part from a piezoelectric strain.", "The values leave out spin–orbit coupling.", "The remaining notes are on the crystal's structure and ground state.", "The gap in r²SCAN is typically 20 to 30% too narrow, by our tests.", "With spin–orbit coupling a gap in r²SCAN is usually too narrow, so it needn't be nearer the real one than the gap without."], "values": {"static_permittivity": 8.48, "electronic_permittivity": 2.88, "ionic_permittivity": 5.6, "refractive_index": 1.7, "principal_refractive_indices": [1.698, 1.698, 1.698], "birefringence": 0.0, "reflectance_below_the_gap": 0.067, "electronic_polarisability_Å3_per_formula_unit": 35.4, "static_permittivity_tensor": [[8.48, 0, 0], [0, 8.48, 0], [0, 0, 8.48]], "electronic_permittivity_tensor": [[2.88, 0, 0], [0, 2.88, 0], [0, 0, 2.88]], "born_charges_e": [{"site": "Ca", "mean": 2.23, "tensor": [[2.23, 0.01, 0.01], [0.01, 2.23, 0.01], [0.01, 0.01, 2.23]]}, {"site": "Al", "mean": 2.54, "tensor": [[2.36, 0, 0], [0, 2.63, -0.05], [0, 0.05, 2.63]]}, {"site": "O", "mean": -1.87, "tensor": [[-1.83, 0.45, 0.02], [0.45, -1.83, 0.02], [0.04, 0.04, -1.95]]}, {"site": "Te", "mean": -1.71}], "infrared_active_frequencies_cm-1": [72, 101, 180, 234, 306, 406, 432, 646, 693, 845], "permittivity_that_each_adds": [2.41, 0.8, 0.23, 0.66, 0.0, 0.85, 0.0, 0.16, 0.1, 0.39], "other_optical_frequencies_cm-1": [48, 143, 185, 189, 195, 246, 278, 288, 409, 472, 484, 536, 539, 812, 869, 891, 914], "highest_polar_longitudinal_frequency_cm-1": 914}, "structure": {"cell": {"a": 9.16}, "sites": [["Ca", "8c", 0.1968, 0.1968, 0.1968], ["Al", "12d", 0.25, 0.5, 0], ["O", "24g", 0.1504, 0.1504, 0.4372], ["Te", "2a", 0, 0, 0]], "relaxed_in": "r²SCAN", "starting_structure": "a calculated one from the Materials Project"}, "ground_state": {"method": "r²SCAN", "program": "dft", "energy_above_hull_meV_per_atom": 0, "magnetic_order": "none"}, "notes_on_the_results": {"notes": ["Of the 5.60 that the ions add to the mean permittivity, 2.41 comes from the vibration at 72 cm⁻¹ (kinetic energy 46% Te, 25% Ca and 25% O), 0.85 from that at 406 cm⁻¹ (55% O and 42% Al) and 0.80 from that at 101 cm⁻¹ (54% O, 27% Te and 14% Al). The polar vibrations' mean frequency, weighted by what each adds and taken over inverse squares, is 100 cm⁻¹.", "The lowest optical vibration's kinetic energy is 50% O, 35% Ca and 15% Al, and the highest one's 79% O and 21% Al."]}, "run_times": {"this_property": ["r²SCAN DFPT Γ-point phonons, permittivity and Born charges with their ground state (23 atoms, 3×3×3 k-mesh, 4×4×4 k-mesh for the field's response in a reduced basis): 2.4 min on 16 vCPUs (AMD EPYC)."]}}